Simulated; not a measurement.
{"material": "amorphous Ge₁₅Se₇₇Te₈", "family": "selector and phase-change alloys", "design": {"base": "Se", "second": "Ge", "second_percent": 15, "third": "Te", "third_percent": 8, "fourth": null, "fourth_percent": 0}, "nominal_atomic_percent": {"Ge": 15.0, "Se": 77.0, "Te": 8.0}, "method": "One cell of this glass, which learned potentials quenched from the melt and DFT then relaxed. One cell's values scatter about the glass's. The melts were cooled under a load, which was chosen to bring six trial glasses near their measured densities. So fast a quench leaves more disorder than a real glass has, and the composition may really crystallise or unmix. VASP then calculated the cells in r²SCAN+rVV10 at one k-point, without spin. A cell counts as relaxed if no force is over 0.15 eV/Å. A learned potential proposes how the ions follow a strain or a field, and directions in which it slides are pinned. That can leave one cell's modulus a fifth too high. The moduli are Voigt's averages, an upper bound. Neighbours are counted within 0.4 Å of the sum of their covalent radii but not across four-membered rings, and their means are over the atoms. The mean bond length averages each kind of bond's median. The formation energy is from the elements' crystals and molecules, whose runs had their own cutoff and k-meshes, with no correction. The electrons' responses are plain r²SCAN's. The spectrum is of independent electrons on a finer mesh, with the empty bands raised by HSE06's shift. Tauc's line is fitted where α is 100,000 to 400,000 per cm. The index is at 1550 nm, from that spectrum alone. The index leaves out the defects' absorption, below the Tauc gap or under 0.25 eV in r²SCAN. A nearly gapless cell's index can be a fifth from the others'.", "check_against_measurements": {"summary": "Against measurements on chalcogenide films and glasses, this method's mean error, and its root-mean-square error in a change, were: density 3% low and 4% (32 cases, and 1 with no value); Young's modulus 14% low and 20% (32 cases); index 7% high and 11% (18 cases); dielectric constant κ 4% high and 24% (8 cases, and 2 with no value); Tauc gap 22% low and 29% (27 cases). Over amorphous materials of all sorts, they were 1% high and 2% for 50 bond lengths, and 1% high and 13% for 53 coordination numbers. Between like materials the Tauc gap did no better than predicting no change. There were too few cases to judge dielectric constant κ. No formation energy or thermal conductivity was compared.", "properties": {"density": {"bar": "met", "least_change_taken_as_resolved": "10%"}, "Young's modulus": {"bar": "missed, with an error in a change of 20%, against a bar of 13% and 44% for predicting no change", "least_change_taken_as_resolved": "22%"}, "refractive index": {"bar": "missed, with an error in a change of 11%, against a bar of 3.5% and 22% for predicting no change", "least_change_taken_as_resolved": "13%"}, "mean bond length": {"bar": "missed, with an error in a change of 2.7% among films, against a bar of 2% and 22% for predicting no change", "least_change_taken_as_resolved": "4%"}, "mean coordination number": {"bar": "missed, with an error in a change of 13% (15% among films), against a bar of 10% and 69% for predicting no change", "least_change_taken_as_resolved": "17%"}}, "failed": {"Tauc gap, between like materials": "an error in a change of 29%, against a bar of 9% and 24% for predicting no change"}}, "atoms_in_the_cell": {"Ge": 15, "Se": 77, "Te": 8}, "density_g_per_cm3": 4.411, "youngs_modulus_gpa": 15.132, "mean_coordination": 2.3, "mean_bond_length_angstrom": 2.405, "formation_energy_ev_per_atom": -0.044, "static_dielectric_constant": 9.358, "refractive_index": 2.696, "tauc_gap_ev": 1.466, "bulk_modulus_gpa": 11.898, "shear_modulus_gpa": 5.874, "electronic_dielectric_constant": 7.135, "hse06_gap_between_levels_at_gamma_ev": 1.776, "failures": [], "structure_from_the_learned_potential": {"cubic_cell_side_angstrom": 14.595, "positions_angstrom": {"Ge": [[2.953, 13.033, 14.031], [2.573, 7.942, 10.207], [0.495, 0.626, 13.055], [4.583, 13.229, 2.686], [11.586, 12.79, 8.03], [4.336, 10.316, 3.699], [2.996, 9.454, 6.826], [5.579, 5.508, 1.494], [13.714, 3.222, 13.865], [4.578, 2.01, 8.507], [14.182, 1.112, 5.034], [1.712, 2.653, 7.786], [12.801, 1.282, 2.241], [9.236, 4.148, 7.569], [12.156, 5.038, 9.267]], "Se": [[13.491, 10.612, 13.592], [12.999, 9.191, 3.132], [3.598, 1.426, 4.6], [3.539, 13.861, 11.839], [12.192, 8.871, 12.865], [13.001, 12.405, 6.113], [4.235, 14.514, 0.742], [9.512, 6.452, 6.929], [9.21, 7.377, 14.195], [5.006, 4.803, 3.675], [1.473, 8.815, 5.098], [10.777, 11.756, 11.35], [6.571, 0.921, 7.75], [5.112, 10.007, 5.914], [9.538, 12.38, 5.369], [6.771, 8.081, 11.474], [11.87, 1.282, 4.431], [10.795, 6.966, 8.853], [7.664, 4.791, 0.6], [8.794, 6.909, 11.948], [3.465, 7.47, 8.075], [12.419, 3.413, 1.259], [0.539, 3.097, 9.821], [8.025, 14.144, 1.557], [13.594, 7.794, 1.298], [7.808, 11.11, 9.178], [12.92, 1.403, 12.564], [13.502, 5.29, 12.737], [11.496, 3.379, 7.709], [13.064, 6.693, 5.721], [1.968, 10.1, 12.654], [10.242, 9.462, 14.148], [6.294, 4.455, 10.264], [5.647, 12.169, 9.112], [2.772, 0.529, 7.98], [9.531, 13.736, 7.273], [5.581, 7.907, 1.34], [3.634, 8.262, 2.709], [0.622, 13.328, 14.452], [8.893, 1.484, 0.603], [10.488, 1.04, 9.864], [5.575, 0.252, 4.114], [3.816, 4.885, 0.015], [2.89, 5.933, 11.431], [13.136, 5.228, 3.801], [0.282, 8.653, 10.383], [14.529, 5.298, 9.177], [7.157, 8.853, 9.289], [6.041, 11.359, 2.41], [0.326, 3.166, 5.933], [3.849, 9.646, 11.228], [12.892, 12.356, 11.948], [9.661, 0.574, 12.042], [0.221, 6.192, 2.506], [8.504, 3.699, 9.83], [1.43, 14.565, 10.997], [11.515, 4.752, 11.612], [5.023, 2.564, 10.797], [8.63, 12.424, 0.009], [2.273, 11.28, 8.138], [7.4, 0.068, 11.788], [7.164, 2.727, 14.15], [0.178, 13.891, 6.48], [2.719, 12.087, 3.641], [4.055, 6.908, 13.316], [12.501, 14.451, 9.458], [0.467, 0.779, 2.837], [1.377, 2.566, 14.124], [8.185, 2.94, 5.797], [3.676, 3.985, 7.534], [9.336, 3.934, 4.024], [5.738, 13.39, 7.133], [8.713, 9.51, 3.536], [8.216, 6.019, 3.973], [11.868, 14.31, 0.708], [3.305, 10.75, 14.484], [0.658, 6.889, 6.353]], "Te": [[11.093, 10.442, 9.126], [14.501, 10.45, 8.512], [8.635, 10.037, 6.062], [11.3, 12.445, 2.298], [13.888, 11.532, 2.735], [3.152, 3.223, 2.856], [6.979, 12.284, 12.696], [10.225, 7.517, 3.212]]}}, "structure_relaxed_by_dft": {"cubic_cell_side_angstrom": 14.555, "positions_angstrom": {"Ge": [[2.874, 13.005, 14.079], [2.438, 7.961, 10.295], [0.487, 0.638, 12.939], [4.537, 13.182, 2.79], [11.612, 12.777, 7.927], [4.378, 10.248, 3.809], [2.992, 9.42, 6.879], [5.568, 5.549, 1.519], [13.738, 3.264, 13.785], [4.604, 1.955, 8.468], [14.145, 1.115, 4.989], [1.739, 2.589, 7.76], [12.766, 1.28, 2.169], [9.258, 4.064, 7.538], [12.196, 4.988, 9.19]], "Se": [[13.284, 10.611, 13.711], [13.153, 9.012, 2.897], [3.544, 1.468, 4.634], [3.555, 13.821, 11.903], [11.923, 8.869, 13.133], [12.994, 12.366, 6.0], [4.089, 14.505, 0.895], [9.482, 6.377, 6.943], [8.854, 7.495, 14.176], [5.032, 4.799, 3.698], [1.425, 8.856, 5.154], [10.75, 11.602, 11.2], [6.628, 0.892, 7.764], [5.168, 9.872, 6.016], [9.578, 12.332, 5.323], [6.623, 7.887, 11.169], [11.836, 1.295, 4.37], [10.73, 6.862, 8.892], [7.656, 4.822, 0.607], [8.615, 6.855, 11.925], [3.386, 7.456, 8.192], [12.386, 3.425, 1.187], [0.634, 3.062, 9.823], [7.923, 14.183, 1.557], [13.771, 7.539, 1.103], [7.876, 10.996, 9.165], [12.899, 1.506, 12.43], [13.523, 5.343, 12.654], [11.535, 3.31, 7.654], [13.061, 6.674, 5.652], [1.824, 10.078, 12.776], [9.854, 9.6, 14.125], [6.264, 4.402, 10.121], [5.791, 12.158, 9.251], [2.832, 0.459, 7.893], [9.519, 13.685, 7.248], [5.576, 7.95, 1.358], [3.635, 8.239, 2.766], [0.535, 13.325, 14.384], [8.864, 1.533, 0.578], [10.529, 0.971, 9.821], [5.522, 0.267, 4.207], [3.778, 4.926, 0.064], [2.73, 5.948, 11.523], [13.139, 5.162, 3.754], [0.16, 8.673, 10.45], [0.032, 5.252, 9.125], [7.185, 8.745, 9.053], [6.032, 11.335, 2.484], [0.362, 3.162, 5.917], [3.694, 9.68, 11.311], [12.801, 12.282, 11.929], [9.733, 0.469, 12.014], [0.358, 6.027, 2.493], [8.496, 3.596, 9.791], [1.465, 14.459, 10.932], [11.544, 4.772, 11.545], [4.992, 2.556, 10.769], [8.419, 12.492, 14.518], [2.283, 11.293, 8.109], [7.443, 0.257, 11.68], [7.209, 2.807, 14.022], [0.213, 13.848, 6.407], [2.744, 12.017, 3.843], [4.041, 6.957, 13.309], [12.563, 14.388, 9.41], [0.471, 0.787, 2.787], [1.435, 2.535, 14.027], [8.193, 2.937, 5.713], [3.704, 3.943, 7.516], [9.353, 3.994, 3.984], [5.733, 13.326, 7.22], [8.824, 9.521, 3.369], [8.236, 6.084, 3.872], [11.842, 14.253, 0.639], [3.16, 10.724, 0.06], [0.678, 6.86, 6.358]], "Te": [[11.208, 10.38, 8.955], [14.451, 10.486, 8.547], [8.578, 9.984, 5.881], [11.315, 12.445, 2.316], [13.871, 11.434, 2.684], [3.153, 3.249, 2.863], [6.72, 12.51, 12.628], [10.341, 7.501, 3.176]]}}, "run_times": ["melt and quench on a learned NEP in LAMMPS, and an anneal on PET-MAD-S 1.6, 6 runs (100 atoms): 1,190 to 1,792 s each on 4 vCPUs (AMD EPYC).", "r²SCAN+rVV10 relaxation in VASP, 6 runs (100 atoms): 423 to 3,025 s each on 16 vCPUs (AMD EPYC).", "r²SCAN response to a field in VASP, 4 runs (100 atoms): 1,415 to 4,266 s each on 16 vCPUs (AMD EPYC, Intel Xeon).", "r²SCAN+rVV10 force constants in VASP, 4 runs (100 atoms): 511 to 1,126 s each on 16 vCPUs (AMD EPYC).", "r²SCAN+rVV10 elastic constants in VASP, 6 runs (100 atoms): 957 to 2,057 s each on 16 vCPUs (AMD EPYC).", "HSE06 levels in VASP, 4 runs (100 atoms): 224 to 359 s each on 16 vCPUs (AMD EPYC).", "r²SCAN optical spectrum in VASP, 4 runs (100 atoms): 548 to 1,054 s each on 16 vCPUs (AMD EPYC, Intel Xeon)."]}